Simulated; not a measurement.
{"formula": "Pd4CuIn", "space_group": "C2/m", "property": "optical response and colour of a metal", "method": {"name": "r²SCAN", "program": "dft", "known_error": "In our tests on 21 metals, its reflectance near 633 nm missed the measured one by 4 percentage points in the median, but by 19 to 28 in copper, TiN and AuAl₂, and in an earlier test by 38 in VN."}, "notes": ["The spectrum is that of independent particles, without local fields or spin–orbit coupling. The free electrons' damping isn't calculated, but taken as 0.1 eV. The transitions between bands are smeared by 0.1 eV, and their lifetimes, which would smooth peaks and dips, are left out.", "A reflectance is a flat surface's at normal incidence, and the colour is that of its mirror reflection in daylight. They and ε are means over polarisations. The film is free-standing and has that mean ε, and the sunlight is AM1.5G. The sphere is far smaller than the wavelength, and a value for a range is a mean over photon energy.", "The lowest plasmon is taken as the first energy at which ε₁ rises through zero with an ε₂ under 2, or under 5 if that zero is sharp."], "structure": {"cell": {"a": 8.884, "b": 3.808, "c": 5.664, "beta": 108.48}, "sites": [["Pd", "4i", 0.3333, 0, 0.161], ["Pd", "4i", 0.3395, 0, 0.677], ["Cu", "2a", 0, 0, 0], ["In", "2c", 0, 0, 0.5]], "relaxed_in": "r²SCAN", "starting_structure": "a calculated one from the Alexandria database"}, "values": {"unscreened_plasma_energy_of_free_electrons_eV": 6.07, "least_unscreened_plasma_energy_over_polarisations_eV": 5.82, "polarisation_of_plasmon_and_onset": "none, as they are those of the mean ε", "lowest_plasmon_eV": null, "interband_onset_eV": null, "reflectance_percent": {"450 nm": 51, "550 nm": 57, "633 nm": 60, "650 nm": 61}, "permittivity_at_633_nm": {"ε1": -7.1, "ε2": 16}, "interband_ε2": {"0.5 eV": 39, "0.75 eV": 25, "1 eV": 24, "1.25 eV": 23, "1.5 eV": 19, "2 eV": 15, "3 eV": 10, "5 eV": 5.3}, "plasmonic_quality_−ε1/ε2_at_633_nm": 0.45, "colour_CIELAB": {"L*": 80, "a*": 0, "b*": 6, "C*": 6}, "sunlight_absorbed_by_an_opaque_piece_percent": 34, "daylight_through_a_10_nm_film_percent": 30, "width_of_hyperbolic_range_eV": 0.0, "absorption_of_a_small_sphere_in_water_um2_per_um3": {"400 to 700 nm": 21, "700 to 1350 nm": 5.4}, "mean_interband_ε2_from_800_to_2500_nm": 24}, "ground_state": {"method": "r²SCAN", "program": "dft", "energy_above_hull_meV_per_atom": 54, "magnetic_order": "none"}, "notes_on_the_results": {"notes": ["The free electrons' plasma energy is 6.07 eV (6.2 at 4° from c, 6.2 along b and 5.8 nearly perpendicular to the bc plane). The mean ε₁ first rises through zero at 6.73 eV, but with an ε₂ of 3.4 that is too damped to count as a plasmon. With such a loss a zero counts only if its width is under a fifth of its energy, and this one's width is more than that energy. The mean ε has no plasmon up to 24 eV.", "The mean ε₂ of the transitions between bands is already over 1 at 0.3 eV, the lowest energy that is looked at, so no onset is given.", "At 633 nm, depending on the polarisation, the reflectance runs from 57 to 62%, a contrast of 5 points.", "The absorption of a small sphere of it in water has no strong, clear peak between 0.5 and 5 eV, but rises to 80 μm² per μm³ by 5 eV. The sphere's plasmon needs ε₁ near −3.5 and a small ε₂.", "From 6.62 eV to 7.04 eV, ε₁ is negative for one polarisation and positive for another. But to count as hyperbolic it has to be larger in size than ε₂ in both, and no such range is 0.05 eV wide. Within that stretch it comes nearest at 6.73 eV, where ε is −0.20 + 3.5i along b and 0.17 + 3.0i nearly perpendicular to the bc plane."]}, "run_times": {"this_property": ["r²SCAN single point with independent-particle optics (6 atoms, 672 k-points, 336-point k-mesh for the optics, 103 bands, k·p interpolation between the k-points): 2.2 min on 4 vCPUs (AMD EPYC)."]}}